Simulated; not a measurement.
{"formula": "Na2PaPo3", "space_group": "C2/m", "property": "altermagnetism and spin splitting", "method": {"name": "r²SCAN+rVV10", "program": "dft", "known_error": "Its classing of a given order agreed with a second analysis for all 137 antiferromagnets in our tests, so it is as sure as the calculated order and structure."}, "notes": ["These values belong to the calculated collinear order, which may well not be the real one, and another order would have others.", "The values leave out spin–orbit coupling.", "The remaining notes are on the crystal's structure and ground state.", "Nearly all the compounds of Po from which the hull is built are copies of like elements' compounds, so a missing competing phase is likelier than usual.", "Few compounds of Pa have been made, so a missing competing phase is likelier than usual.", "A partly filled 5f shell has several states in r²SCAN, and a calculation can end in one that is up to 0.1 eV per atom above the lowest, with another gap and another ranking of the magnetic orders.", "The moments on protactinium are the spins alone, without the orbital moment, which opposes the spin and is usually as large or larger. The real moments on protactinium, and their order, may be quite different, or they may vanish.", "With moments on an open 5f shell, the gap in r²SCAN+rVV10 was typically one to two thirds of HSE06's in our tests, both without spin–orbit coupling, which may narrow them.", "With spin–orbit coupling a gap in r²SCAN+rVV10 is usually too narrow, so it needn't be nearer the real one than the gap without.", "r²SCAN+rVV10 can choose the wrong magnetic order, or give one to a crystal that really has none."], "structure": {"cell": {"a": 7.967, "b": 13.809, "c": 7.99, "beta": 109.5}, "sites": [["Na", "2a", 0, 0, 0], ["Na", "2d", 0, 0.5, 0.5], ["Na", "4g", 0, 0.3373, 0], ["Pa", "4h", 0, 0.1673, 0.5], ["Po", "4i", 0.2347, 0, 0.7412], ["Po", "8j", 0.2463, 0.173, 0.2593]], "relaxed_in": "r²SCAN+rVV10", "starting_structure": "a guess, made by putting other elements into another crystal's structure, with its cell estimated from like compounds, by learned potentials and a fit to DFT's volumes"}, "values": {"is_altermagnet": false, "largest_spin_moment_within_a_sphere_μB": 1.11}, "ground_state": {"method": "r²SCAN+rVV10", "program": "dft", "energy_above_hull_meV_per_atom": 0, "magnetic_order": "antiferromagnetic"}, "notes_on_the_results": {"notes": ["In the calculated order, spins are opposed in all of the Pa–Pa pairs at 4.59 Å and in all at 4.62 Å. The real crystal's pattern can be another.", "It isn't an altermagnet, since an inversion takes one spin's atoms to the other's, which makes the two spins' bands the same at every k-point. None of the orders that were searched is one."]}}